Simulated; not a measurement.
{"series": "Capture at the levels of Li_Ga–Sn_Ga in β-Ga₂O₃", "what_changes": "the charge", "about": "These values are gathered from the members' own records, and the series may have further members that aren't given here. A pair of members is compared in the methods that have both. The methods disagree on it if two put it in opposite orders, each by more than any stated margin, and it's otherwise too close to tell if one is within that margin. Signs are counted likewise. A percentage is null where the mean size is within the margin. Agreement between methods doesn't show that they're right.", "quantities": [{"quantity": "the level above the valence band, in eV", "methods_and_checks": ["DFT, in supercells of 120 to 224 sites, with the screened hybrid HSE06, r²SCAN with 1/ε∞ of exact exchange (DD-r²SCAN), the middle-range hybrid HISS and plain r²SCAN. Each has its own band edges and its own curves, along the line between the two charges' minima. A small v is a vacancy. HSE06's levels passed their lab check, missing 55 measured ones, mostly in Si, Ge and GaN, by 0.13 eV on average (10% of the gap), while HISS's and r²SCAN's failed it. HSE06's differences within a host missed by 0.14 eV, nearly their own mean size, its only three in oxides were about 0.4 eV too shallow, and no gate oxide or silicon nitride was checked."], "members": [{"member": "(+2/+1)", "note": "It lies on site 1 of Ga's 2 kinds (4 O at a mean 1.84 Å in the crystal) and site 2 of Ga's 2 kinds (6 O at a mean 2.00 Å in the crystal). Its own record has further notes. It's outside the gap in r²SCAN.", "HSE06": 0.8, "DD-r²SCAN": 1.64, "HISS": 1.48, "r²SCAN": -0.05}, {"member": "(0/-1)", "note": "It lies on site 2 of Ga's 2 kinds (6 O at a mean 2.00 Å in the crystal) and site 2 of Ga's 2 kinds (6 O at a mean 2.00 Å in the crystal). Its own record has further notes.", "HSE06": 1.18, "HISS": 1.83, "r²SCAN": 0.45}]}, {"quantity": "the mean of the two charges' relaxation energies, in eV", "methods_and_checks": ["DFT, in supercells of 120 to 224 sites, with the screened hybrid HSE06, r²SCAN with 1/ε∞ of exact exchange (DD-r²SCAN), the middle-range hybrid HISS and plain r²SCAN. Each has its own band edges and its own curves, along the line between the two charges' minima. A small v is a vacancy. These missed their lab check: 20 in HSE06, mostly in GaN, were too large by 0.17 eV on average (53% of their mean), as an offset and not a factor, though changes within a host were good to 28%."], "members": [{"member": "(+2/+1)", "note": "It lies on site 1 of Ga's 2 kinds (4 O at a mean 1.84 Å in the crystal) and site 2 of Ga's 2 kinds (6 O at a mean 2.00 Å in the crystal). Its own record has further notes. r²SCAN's rests on an extended curve.", "HSE06": 1.12, "DD-r²SCAN": 1.35, "HISS": 1.44}, {"member": "(0/-1)", "note": "It lies on site 2 of Ga's 2 kinds (6 O at a mean 2.00 Å in the crystal) and site 2 of Ga's 2 kinds (6 O at a mean 2.00 Å in the crystal). Its own record has further notes. r²SCAN's rests on an extended curve.", "HSE06": 1.17, "DD-r²SCAN": 1.39, "HISS": 1.47, "r²SCAN": 0.59}]}, {"quantity": "the classical barrier to capturing an electron, in eV, where the level is in the gap and the curves give one under 2.5", "methods_and_checks": ["DFT, in supercells of 120 to 224 sites, with the screened hybrid HSE06, r²SCAN with 1/ε∞ of exact exchange (DD-r²SCAN), the middle-range hybrid HISS and plain r²SCAN. Each has its own band edges and its own curves, along the line between the two charges' minima. A small v is a vacancy. These missed their lab check: half of 16 in HSE06 were 0.12 to 2.3 eV where the measured activation energy is under 0.09, so a high one doesn't show that the real capture is slow."], "members": [{"member": "(+2/+1)", "note": "It lies on site 1 of Ga's 2 kinds (4 O at a mean 1.84 Å in the crystal) and site 2 of Ga's 2 kinds (6 O at a mean 2.00 Å in the crystal). Its own record has further notes. HSE06's is not found, as the level stops moving. DD-r²SCAN's and HISS's rest on an extended curve. In HSE06 the carrier moves to other atoms on the way to the conduction band, and the curves follow it."}, {"member": "(0/-1)", "note": "It lies on site 2 of Ga's 2 kinds (6 O at a mean 2.00 Å in the crystal) and site 2 of Ga's 2 kinds (6 O at a mean 2.00 Å in the crystal). Its own record has further notes."}]}, {"quantity": "the classical barrier to capturing a hole, in eV, where the level is in the gap and the curves give one under 2.5", "methods_and_checks": ["DFT, in supercells of 120 to 224 sites, with the screened hybrid HSE06, r²SCAN with 1/ε∞ of exact exchange (DD-r²SCAN), the middle-range hybrid HISS and plain r²SCAN. Each has its own band edges and its own curves, along the line between the two charges' minima. A small v is a vacancy. These missed their lab check: half of 16 in HSE06 were 0.12 to 2.3 eV where the measured activation energy is under 0.09, so a high one doesn't show that the real capture is slow."], "members": [{"member": "(+2/+1)", "note": "It lies on site 1 of Ga's 2 kinds (4 O at a mean 1.84 Å in the crystal) and site 2 of Ga's 2 kinds (6 O at a mean 2.00 Å in the crystal). Its own record has further notes. DD-r²SCAN's rests on an extended curve.", "HSE06": 0.04, "DD-r²SCAN": 0.01, "HISS": 0.0}, {"member": "(0/-1)", "note": "It lies on site 2 of Ga's 2 kinds (6 O at a mean 2.00 Å in the crystal) and site 2 of Ga's 2 kinds (6 O at a mean 2.00 Å in the crystal). Its own record has further notes. HSE06's, DD-r²SCAN's, HISS's and r²SCAN's rest on an extended curve.", "HSE06": 0.0, "HISS": 0.04, "r²SCAN": 0.0}]}]}